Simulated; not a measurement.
{"material": "amorphous SiO₂/largely crystalline HfO₂ with an oxide layer of 50% Lu and 50% V", "family": "dipole layers between amorphous silica and largely crystalline hafnia", "design": {"dopant": "V", "codopant": "Lu", "share": 50}, "added_cations_1e14_per_cm2": {"Lu": 3.63, "V": 3.63}, "method": "Learned potentials made this structure. NEP89 quenched the two films, and PET-MAD relaxed them, and then, with every mass set to 25 u, melted the middle of the stack at 5000 K, held it at 3200 K for 4.5 ps, cooled it to 1400 K in 9 ps and then to 100 K, and relaxed it. r²SCAN at 500 eV (PAW, Γ point, dipole correction) then relaxed it for up to 12 steps, towards 0.12 eV/Å. Atoms tagged 0 stayed where the potentials put them, and those tagged 2 moved as one body. The undoped stacks' and crystalline oxides' values were calculated beforehand in the DFT code, with the same PAW files. A threshold shift is the vacuum step of a blank, which is the same stack with a layer of HfO₂, less this stack's.", "check_against_measurements": "This method missed its check: for six elements, differences between mean shifts were 0.32 V off, where 0.25 was allowed and predicting no change gives 0.44. That supports a large change's direction, and not its size. The other quantities are unchecked. No measured shift was compared for Lu. No measured shift was compared for V.", "limits": "There is no silicon channel, gate metal or fixed charge, and the layer was put at the interface by hand. The potentials have no explicit long-range electrostatics. PET-MAD's energies favour large dipoles more than r²SCAN's do, so it probably exaggerates differences between layers. The slab's free faces can set its gap. The melt's height is fixed by an assumed volume for each oxide, which the added thickness mostly repeats.", "note": "This is one small glass. Its step scatters from glass to glass by 0.6 to 1.2 V, depending on the layer, so only the mean of many is a prediction. A state's shares are as the DFT code divides it among the atoms, and another division would give other shares.", "zero_of_the_shifts": "The blank only adds HfO₂ to HfO₂, which should shift nothing, yet its vacuum step lies 0.26 ± 0.05 V from that of the stack with no layer, for an unknown cause. So the zero of these shifts is unsure by about that much, and those from the blank were mostly more negative than the measured ones. This layer's mean shift is negative from the blank and positive from the stack with no layer, so the calculation doesn't show which way it moves a threshold.", "threshold_shift_of_all_cells_V": {"mean": -0.132, "standard_error": 0.076, "cells": 128, "mean_from_the_stack_with_no_layer": 0.132}, "r2SCAN": {"vacuum_step_hafnia_less_silica_eV": -1.8, "slab_gap_eV": 1.226, "highest_filled_state_shares": {"Si": 0.04, "O": 0.94, "Hf": 0.0, "V": 0.0, "Lu": 0.02}, "lowest_empty_state_shares": {"Si": 0.0, "O": 0.22, "Hf": 0.03, "V": 0.75, "Lu": 0.0}, "threshold_shift_V": 0.257, "largest_force_left_eV_per_angstrom": 0.09, "dopants": {"Lu": {"effective_coordination_number": 4.74, "oxygen_bond_angstrom": 2.196, "share_of_its_oxygens_on_Si": 0.36, "share_of_its_oxygens_on_Hf": 0.64}, "V": {"effective_coordination_number": 4.0, "oxygen_bond_angstrom": 1.736, "share_of_its_oxygens_on_Si": 0.24, "share_of_its_oxygens_on_Hf": 0.59}}, "Si_O_Si_bridges": 41, "oxygens_on_one_Si": 14, "O_O_bonds": 0}, "structure_from_the_learned_potentials": {"cell_angstrom": [10.5, 10.5, 30.0], "elements": "Si O Si Si Si O O O O Si O O Si O O O O O Si O O Si O O Si Si O Si O Si O O O O Si O O Si O Si O O O Si Si O Si Si Si O Si O O O Si O O O O O O O O Si O O O O O Si O O Hf O Hf O O O O O O Hf O O O Hf Hf O Hf O O Hf Hf Hf O O Hf O Hf O O Hf Hf Hf O Hf O O O Hf O O Hf Hf Hf O O O O O O Hf O O Hf O O O O O O O O O O Hf O O Hf Hf O O O O O O O O O V O Lu Lu V O O Lu O O O O O V O O Lu O V", "tags": "000010011100010000011100110110011101101110000110110000111001101111001000221212122212212122222111211121122122221122122121122111222221111112111111111111111111111111111111", "positions_angstrom": [[8.664, 9.329, 6.479], [10.185, 8.838, 6.418], [7.684, 6.596, 6.332], [7.259, 2.282, 8.758], [7.603, 8.768, 11.778], [2.057, 10.131, 6.4], [5.978, 1.662, 7.964], [1.165, 8.549, 13.382], [3.756, 7.505, 10.133], [2.843, 2.39, 9.307], [9.453, 3.037, 5.485], [3.985, 9.291, 7.875], [4.941, 5.082, 6.505], [9.932, 10.014, 10.058], [10.035, 4.465, 7.734], [1.264, 8.725, 8.464], [8.048, 9.364, 7.999], [1.68, 3.224, 8.531], [7.469, 8.053, 8.798], [2.575, 6.734, 16.287], [1.78, 9.606, 10.94], [3.029, 5.547, 15.375], [6.226, 5.941, 5.989], [8.746, 0.332, 5.869], [5.288, 4.401, 9.462], [2.093, 9.492, 12.53], [8.416, 2.32, 7.642], [8.953, 0.593, 10.809], [4.202, 3.197, 9.47], [5.539, 1.998, 6.418], [4.389, 0.881, 6.148], [8.67, 2.742, 14.128], [3.251, 3.04, 13.105], [7.939, 1.394, 9.881], [3.386, 0.126, 7.189], [2.473, 1.987, 10.852], [0.372, 4.916, 10.127], [2.026, 5.938, 6.353], [7.885, 10.329, 11.749], [4.829, 9.813, 11.736], [6.775, 3.712, 9.326], [6.88, 1.986, 5.496], [7.811, 8.13, 5.731], [4.512, 8.522, 9.176], [0.859, 4.606, 8.648], [8.953, 7.377, 15.357], [3.174, 1.605, 12.26], [1.22, 8.806, 6.842], [9.795, 1.858, 13.4], [5.195, 5.201, 10.818], [9.922, 4.499, 6.105], [8.8, 5.603, 5.71], [1.813, 5.718, 7.953], [5.887, 7.891, 8.658], [0.431, 6.004, 11.299], [9.707, 1.622, 11.786], [5.993, 8.674, 12.089], [4.932, 5.23, 8.109], [3.539, 5.602, 5.887], [4.643, 0.875, 12.196], [0.583, 3.017, 13.221], [0.9, 5.006, 5.589], [4.855, 9.856, 10.141], [0.688, 8.941, 9.97], [7.891, 8.024, 10.362], [8.511, 8.199, 12.949], [4.967, 3.49, 6.194], [1.839, 7.519, 6.099], [0.363, 7.477, 10.645], [8.409, 1.913, 6.071], [7.998, 6.759, 7.946], [3.024, 1.074, 8.433], [6.244, 5.271, 22.989], [7.355, 3.521, 22.698], [7.257, 8.976, 19.201], [10.076, 0.019, 22.501], [8.294, 0.381, 19.784], [7.686, 1.772, 24.512], [5.734, 3.386, 18.774], [4.877, 1.769, 24.465], [10.076, 3.514, 22.497], [3.579, 0.018, 24.088], [9.782, 5.691, 12.373], [2.107, 0.018, 22.696], [7.357, 0.023, 22.699], [7.617, 6.728, 16.754], [0.992, 1.768, 22.978], [0.9, 5.249, 20.922], [0.994, 8.768, 22.98], [2.435, 8.769, 24.51], [2.434, 1.771, 24.504], [8.831, 3.518, 24.086], [0.993, 5.267, 22.979], [8.199, 3.221, 16.04], [1.141, 7.155, 18.738], [6.09, 1.812, 20.844], [6.244, 8.773, 22.987], [7.516, 1.915, 17.632], [10.5, 7.036, 20.266], [5.846, 6.421, 16.121], [4.828, 0.021, 22.505], [4.514, 10.48, 20.348], [8.409, 6.331, 13.611], [8.831, 0.021, 24.088], [7.688, 5.27, 24.515], [2.295, 8.235, 17.537], [10.129, 1.769, 24.457], [4.878, 5.27, 24.463], [2.106, 7.018, 22.697], [6.241, 1.772, 22.988], [3.583, 1.712, 19.991], [5.255, 0.699, 16.2], [3.58, 7.018, 24.089], [3.577, 3.518, 24.088], [10.28, 10.447, 20.282], [10.074, 7.017, 22.497], [4.877, 8.768, 24.46], [5.94, 0.173, 18.914], [2.434, 5.268, 24.509], [1.826, 5.468, 12.103], [7.157, 8.828, 17.163], [8.833, 7.019, 24.088], [7.687, 8.775, 24.514], [0.448, 1.774, 20.904], [4.485, 3.49, 20.406], [6.044, 8.793, 20.815], [4.826, 7.019, 22.504], [10.129, 5.267, 24.454], [4.826, 3.519, 22.505], [2.106, 3.52, 22.692], [10.129, 8.764, 24.456], [9.13, 8.518, 19.671], [6.481, 6.032, 13.149], [0.848, 8.858, 20.9], [6.033, 5.165, 20.89], [7.323, 4.876, 19.373], [9.08, 5.49, 20.051], [7.356, 7.022, 22.704], [10.251, 3.681, 20.387], [5.725, 5.014, 14.803], [3.566, 8.834, 19.723], [0.503, 0.588, 18.525], [8.293, 3.035, 19.874], [3.62, 5.139, 19.911], [3.987, 4.407, 16.01], [2.215, 0.554, 13.034], [6.819, 6.876, 18.847], [1.038, 9.173, 16.485], [6.207, 3.205, 15.592], [7.19, 1.67, 19.287], [3.891, 5.839, 13.984], [4.561, 6.726, 11.994], [4.609, 6.951, 20.311], [0.865, 2.052, 17.607], [2.424, 2.055, 16.978], [5.639, 8.963, 14.816], [4.623, 2.535, 16.961], [1.667, 4.754, 14.816], [10.054, 0.52, 14.195], [0.772, 3.362, 18.71], [4.193, 8.863, 17.122], [10.086, 2.451, 16.519], [5.553, 9.527, 16.307], [7.868, 5.087, 15.114], [3.654, 8.947, 12.511], [10.307, 9.085, 14.848], [8.077, 4.829, 17.492], [1.842, 4.098, 13.248]]}, "structure_after_r2SCAN": {"cell_angstrom": [10.5, 10.5, 30.0], "elements": "Si O Si Si Si O O O O Si O O Si O O O O O Si O O Si O O Si Si O Si O Si O O O O Si O O Si O Si O O O Si Si O Si Si Si O Si O O O Si O O O O O O O O Si O O O O O Si O O Hf O Hf O O O O O O Hf O O O Hf Hf O Hf O O Hf Hf Hf O O Hf O Hf O O Hf Hf Hf O Hf O O O Hf O O Hf Hf Hf O O O O O O Hf O O Hf O O O O O O O O O O Hf O O Hf Hf O O O O O O O O O V O Lu Lu V O O Lu O O O O O V O O Lu O V", "tags": "000010011100010000011100110110011101101110000110110000111001101111001000221212122212212122222111211121122122221122122121122111222221111112111111111111111111111111111111", "positions_angstrom": [[8.664, 9.329, 6.479], [10.185, 8.838, 6.418], [7.684, 6.596, 6.332], [7.259, 2.282, 8.758], [7.658, 8.811, 11.772], [2.057, 10.131, 6.4], [5.978, 1.662, 7.964], [1.205, 8.613, 13.365], [3.787, 7.506, 10.161], [2.851, 2.397, 9.295], [9.453, 3.037, 5.485], [3.985, 9.291, 7.875], [4.941, 5.082, 6.505], [9.989, 10.071, 10.111], [10.035, 4.465, 7.734], [1.264, 8.725, 8.464], [8.048, 9.364, 7.999], [1.68, 3.224, 8.531], [7.469, 8.053, 8.798], [2.61, 6.786, 16.095], [1.859, 9.632, 10.921], [3.186, 5.513, 15.376], [6.226, 5.941, 5.989], [8.746, 0.332, 5.869], [5.3, 4.4, 9.452], [2.162, 9.523, 12.511], [8.416, 2.32, 7.642], [8.978, 0.655, 10.823], [4.206, 3.204, 9.476], [5.539, 1.998, 6.418], [4.389, 0.881, 6.148], [8.843, 2.987, 14.198], [3.362, 3.068, 13.006], [7.939, 1.393, 9.875], [3.386, 0.126, 7.189], [2.487, 1.974, 10.833], [0.43, 4.946, 10.146], [2.026, 5.938, 6.353], [7.923, 10.373, 11.761], [4.887, 9.812, 11.74], [6.785, 3.717, 9.309], [6.88, 1.986, 5.496], [7.811, 8.13, 5.731], [4.512, 8.522, 9.176], [0.859, 4.606, 8.648], [9.084, 7.576, 15.36], [3.239, 1.609, 12.215], [1.22, 8.806, 6.842], [9.838, 2.028, 13.383], [5.245, 5.19, 10.821], [9.922, 4.499, 6.105], [8.8, 5.603, 5.71], [1.813, 5.718, 7.953], [5.887, 7.891, 8.658], [0.53, 6.044, 11.31], [9.66, 1.756, 11.785], [6.059, 8.701, 12.137], [4.932, 5.23, 8.109], [3.539, 5.602, 5.887], [4.709, 0.884, 12.164], [0.7, 3.088, 13.129], [0.9, 5.006, 5.589], [4.904, 9.834, 10.147], [0.731, 8.977, 9.98], [7.905, 8.053, 10.358], [8.606, 8.256, 12.914], [4.967, 3.49, 6.194], [1.839, 7.519, 6.099], [0.414, 7.516, 10.664], [8.409, 1.913, 6.071], [7.998, 6.759, 7.946], [3.024, 1.074, 8.433], [6.869, 5.648, 23.157], [7.98, 3.898, 22.867], [7.863, 9.329, 19.327], [10.702, 0.395, 22.669], [8.879, 0.712, 20.002], [8.311, 2.149, 24.681], [6.427, 3.723, 18.977], [5.502, 2.145, 24.633], [10.701, 3.891, 22.665], [4.204, 0.395, 24.256], [9.928, 5.742, 12.434], [2.732, 0.394, 22.864], [7.982, 0.4, 22.867], [7.841, 6.985, 16.832], [1.617, 2.145, 23.146], [1.516, 5.612, 21.074], [1.619, 9.145, 23.148], [3.06, 9.146, 24.678], [3.059, 2.148, 24.672], [9.456, 3.895, 24.254], [1.618, 5.644, 23.147], [8.54, 3.5, 16.161], [1.716, 7.504, 18.847], [6.68, 2.16, 21.042], [6.869, 9.149, 23.155], [8.133, 2.192, 17.808], [11.106, 7.407, 20.421], [6.061, 6.615, 16.237], [5.453, 0.398, 22.673], [5.175, 10.935, 20.539], [8.546, 6.428, 13.638], [9.456, 0.397, 24.256], [8.313, 5.646, 24.683], [2.5, 8.333, 17.276], [10.754, 2.146, 24.625], [5.503, 5.646, 24.631], [2.731, 7.395, 22.865], [6.866, 2.148, 23.156], [4.309, 2.167, 19.844], [5.497, 0.915, 16.567], [4.205, 7.394, 24.257], [4.202, 3.895, 24.256], [10.859, 10.815, 20.449], [10.699, 7.394, 22.665], [5.502, 9.145, 24.628], [6.579, 0.543, 19.079], [3.06, 5.645, 24.677], [1.957, 5.545, 12.104], [7.413, 9.093, 17.285], [9.458, 7.395, 24.256], [8.312, 9.151, 24.682], [1.111, 2.132, 21.046], [5.152, 3.903, 20.574], [6.78, 9.157, 20.983], [5.451, 7.396, 22.672], [10.754, 5.643, 24.622], [5.451, 3.895, 22.673], [2.732, 3.897, 22.86], [10.754, 9.14, 24.624], [9.734, 8.846, 19.762], [6.625, 6.075, 13.229], [1.426, 9.222, 21.06], [6.679, 5.518, 21.06], [7.952, 5.233, 19.522], [9.714, 5.847, 20.166], [7.981, 7.399, 22.872], [10.871, 4.037, 20.541], [5.945, 5.137, 14.981], [4.289, 9.273, 20.161], [0.921, 0.928, 18.62], [8.912, 3.379, 20.051], [4.286, 5.522, 20.032], [4.208, 4.557, 16.182], [2.292, 0.578, 13.028], [7.345, 7.2, 18.978], [1.156, 9.348, 16.419], [6.507, 3.422, 15.941], [7.787, 2.027, 19.45], [4.082, 5.787, 14.022], [4.658, 6.705, 12.014], [5.25, 7.368, 20.467], [1.228, 2.37, 17.668], [2.772, 2.295, 17.034], [5.884, 9.332, 14.968], [4.922, 2.764, 17.356], [1.877, 4.641, 14.828], [10.098, 0.694, 14.173], [1.209, 3.691, 18.769], [4.395, 9.0, 17.249], [10.467, 2.774, 16.554], [5.793, 9.75, 16.505], [8.065, 5.29, 15.228], [3.715, 8.956, 12.533], [10.371, 9.258, 14.816], [8.532, 5.16, 17.585], [1.98, 4.126, 13.197]]}, "run_times": ["melt and quench of 2 cells with the learned potential PET-MAD, 64 runs (168 atoms): 2,407 to 5,410 s each on 4 vCPUs (AMD EPYC, Intel Xeon).", "r²SCAN relaxation, 128 runs (168 atoms): 108 to 1,601 s each on 16 vCPUs (AMD EPYC, Intel Xeon).", "HSE06 single point, 4 runs (168 atoms): 664 to 1,218 s each on 16 vCPUs (AMD EPYC, Intel Xeon)."]}